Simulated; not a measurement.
{"formula": "TaNb14Fe", "space_group": "P4/mmm", "property": "magnetocrystalline anisotropy and orbital moments", "method": {"name": "r²SCAN with spin–orbit coupling, in the projected form, by second variation, summed by tetrahedra", "program": "dft", "known_error": "On 20 ferromagnetic metals in our tests, given their measured structures and orders, it had the measured easy direction for 16 and the anisotropy constant within a factor of two for 10, but another order can reverse its sign. r²SCAN has no unique form for spins that can tilt. On 60 random magnets with small cells, in the DFT code but with smearing, older PAW data and coarser k-meshes, the spin–orbit part in its multicollinear form, which we trust less, differed from the projected form's by a median of 21%, and had the other sign for 6. In the projected form, second variation came within 10% of self-consistent runs for 56 of the 58 of those that had both."}, "notes": ["With so heavy an element, second variation can be a third off a self-consistent result.", "The anisotropy is for 0 K, and includes the dipolar energy. We haven't tested the orbital moments against measurements.", "An element's sites are numbered as they come in the structure.", "The remaining notes are on the crystal's structure and ground state.", "r²SCAN puts the magnetic metals Cr, Fe and Co too low in energy beside many of their compounds, so one that has been made can seem unstable, most of all where that element is among its competing phases.", "r²SCAN can give a metal moments that are too large, or that the real one lacks, and can choose the wrong order."], "structure": {"cell": {"a": 6.559, "c": 6.554}, "sites": [["Ta", "1a", 0, 0, 0], ["Nb", "1b", 0, 0, 0.5], ["Nb", "1d", 0.5, 0.5, 0.5], ["Nb", "2e", 0, 0.5, 0.5], ["Nb", "2f", 0, 0.5, 0], ["Nb", "8r", 0.253, 0.253, 0.2475], ["Fe", "1c", 0.5, 0.5, 0]], "relaxed_in": "r²SCAN", "starting_structure": "a calculated one from the Alexandria database"}, "values": {"anisotropy_constant_MJ_per_m3": -0.013, "anisotropy_energy_meV_per_magnetic_atom": -0.022, "easy_plane_at_right_angles_to": "c", "direction_is_clear_of_the_k_point_error": false, "orbital_moments_μB": {"spins along c": {"Ta": -0.001, "Nb1": -0.011, "Nb2": -0.004, "Nb3": -0.003, "Nb5": -0.007, "Fe": 0.057}, "spins along a": {"Ta": -0.005, "Nb1": -0.012, "Nb2": -0.003, "Nb3": -0.003, "Nb5": -0.007, "Fe": 0.059}}}, "ground_state": {"method": "r²SCAN", "program": "dft", "energy_above_hull_meV_per_atom": 31, "magnetic_order": "ferromagnetic"}, "notes_on_the_results": {"notes": ["Spin–orbit coupling is added to the collinear state by second variation. In r²SCAN the spin moments within atomic spheres are Nb1 −0.14, Nb2 0.04, Nb4 0.05, Nb5 −0.10, Fe 2.40 μB.", "The spins come out lying in the plane at right angles to c. Along c they cost 0.0221 meV per magnetic atom more, so K = −0.0126 MJ/m³, to within about 0.0219 from the k-points and how they are summed. K is too near its error, so which direction is easier isn't settled.", "In meV per magnetic atom, the energy along a less that along c is made of −0.0030 from spin–orbit coupling in second variation with smearing, −0.0189 from removing the smearing and −0.0003 from the dipolar fields between the atoms (without a sample's shape). Half the change in each element's spin–orbit energy is Ta +0.0071, Nb −0.0020, Fe −0.0045. That splits what two elements cause together equally between them, and would add up to the first part if second order were exact. Here the shares add up to +0.0006, which is far from it, so they are at best a rough guide to which element causes the anisotropy.", "Orbital moments are means over a site's atoms, projected on orthogonalised (Löwdin) atomic orbitals, in second variation, and positive where parallel to the atom's spin.", "The dipolar part is summed over the spin density of the run without spin–orbit coupling. It leaves out each atom's field on itself, taking an atom to be all the points that lie nearest to it.", "In its projected form, r²SCAN sees the spin density only along the direction that is being tested, so a tilt of the spins away from that direction has no exchange field.", "By the DFT code's own check, second variation's spin–orbit part may be off even in sign, through terms of higher order in the coupling or too coarse a k-mesh.", "The finest k-mesh has 1,024 points. The directions' energies are summed on it by tetrahedra, which have no smearing but converge more slowly with the k-mesh. The density, the spin and orbital moments and the elements' shares have a Gaussian smearing of 0.1 eV. The PAW data and the cutoff, of 561 eV, are the defaults of the DFT code."]}, "run_times": {"this_property": ["r²SCAN single point (16 atoms, 128 k-points, spin-polarised): 2.0 min on 4 vCPUs (Intel Xeon).", "NumPy and SciPy, dipolar sum over the spin density: 29 s on 4 vCPUs (Intel Xeon).", "r²SCAN single point with force-theorem magnetic anisotropy, continued from the converged state (16 atoms, 128 k-points, 1,024-point k-mesh for the non-self-consistent bands, spin-polarised): 18 min on 4 vCPUs (Intel Xeon).", "Together these used 82 vCPU-minutes."]}}